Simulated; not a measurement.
{"title": "A matched pair for the selective deposition of HfO₂: HfCp(NMe₂)₃, with no inhibitor, on NH-covered TiN and on SiO₂", "precursor": "HfCp(NMe₂)₃ [(cyclopentadienyl)tris(dimethylamido)hafnium]", "series": ["Selective deposition: HfCp(NMe₂)₃ [(cyclopentadienyl)tris(dimethylamido)hafnium], with no inhibitor, on two surfaces. The first is each member in turn, and the second is amorphous SiO₂ with 4.1 OH per nm²", "Selective deposition: each precursor, with no inhibitor, on two surfaces. The first is TiN(111), with a full layer of NH in the places of the next N, and the second is amorphous SiO₂ with 4.1 OH per nm²"], "method": "Plane-wave PAW DFT, on periodic slabs. Learned potentials quenched any glass and proposed the poses and paths, and r²SCAN+rVV10 refined the lowest, so it gives the structures, bond lengths and charges. The other functionals' energies are single points on those structures, with hybrids only where the slab has a gap. A lower pose or path may exist, and only a few sorts of first reaction were searched.", "known_errors": "Such calculations failed our test of whether they predict a measured selectivity. A kinetic rule, which we fixed beforehand, turned their energies into a call of growth on one surface, on the other, or with no selectivity. It was right for 22 of 50 published cases (44%), where always saying “no selectivity” is right for 25. Of the 25 selective cases it got 6 and had 3 backwards, and it called 9 of the other 25 selective. Where all the functionals agreed it was right for 19 of 38. On 24 further cases it got 11, as does that same guess. This tests the slabs, the energies and that rule together, and says nothing of any one energy's accuracy. The simpler comparisons of rates that are given here weren't tested themselves, and neither they nor the methods' agreement should be read as a forecast of whether or where a film grows. Each surface is one small, ideal patch, which is taken to stay as it is. A rate is that of the most reactive site that was found, however scarce, so a face with few such sites can seem as reactive as one with many. Steps, grain boundaries, dirt, later reactions, the precursor's decomposition in the gas and the growth of nuclei are left out, so a ratio of first steps' rates isn't a film's selectivity. This method's transition states missed our check against measurements: r²SCAN+rVV10 put 18 of 19, mostly of small molecules on silicon and metals, lower against the gas than experiments do, and was off by 0.38 eV on average (76% of their mean size, or 3.7 decades in a rate at 250 °C), and rev-vdW-DF2 by 0.30 eV (59%). A second check judged r²SCAN+rVV10's mean errors by pass marks that we fixed beforehand. Its measurements are mostly of small molecules, and its desorptions mostly of weakly bound ones, near 200 K. The 55 free-energy barriers to desorption from metals were 22% off, mostly too high, which passes, but is no better than guessing one value for all (rev-vdW-DF2 was 30% off, mostly too low, and misses). Without Au and Ag r²SCAN+rVV10's error is 32%, which would miss. The 31 on bare oxides and graphite were 18% off, which passes (rev-vdW-DF2 was 29% off, and misses). The 20 prefactors of desorption were 1.5 decades off, mostly too high, which only just passes, but is no better than guessing one value for all. The 16 free-energy barriers to a first reaction on metals were 26% off, mostly too low, which misses (rev-vdW-DF2 was 26% off, mostly too low, and misses). The 14 free-energy barriers to a layer's decomposition on metals were 51% off, mostly too high, which misses, and is no better than guessing one value for all (rev-vdW-DF2 was 50% off, and misses). The worst was four times too high, in a perfect layer that left its fragments no free site, and 3 more layers gave no value. The 10 chances that a precursor reacts at a collision were 4.2 decades off, too high in 8, which misses, and is no better than guessing one value for all (rev-vdW-DF2 was 4.0 decades off, too high in 8, and misses). About half of those references are our estimates from the dose that saturates a face, whereas the calculation is for its best site. The 12 chances that H₂ or CH₄ reacts at a collision with a metal were 1.6 decades off, too high in 12, which passes (rev-vdW-DF2 was 1.0 decades off, too high in 10, and passes). The 43 full layers' densities were 27% off, which misses. On metals the outcome was right for 42 of 43 molecules that react on heating, and 18 of 27 that leave whole, which misses. Another 5 of its slowest cases hadn't ended. No rate was checked for a precursor of Mo, Ru or Hf, on a native oxide, or for any precursor on a layer. The SiO₂ slab isn't in its lowest form. The values here count from the slab as it was prepared, unless they say otherwise.", "definitions": "Energies are electronic ones, in eV, with no zero-point term. A binding energy, a top and a reaction energy count from the surface and the molecule apart, and are negative where they lie lower. A reaction's top is its highest saddle, or what stands in for one, and its products may lie higher still. Its barrier is that top above the whole molecule's bound state, as it's given. No barrier was searched between that state and the gas or a path's start, so the desorption barrier is taken as the binding's size. A reaction's values are those of the site where its path was followed, and its product may lie lower at another. A table of the fastest reaction's rates takes each method's own fastest at each temperature. A star marks what is bound to the surface, and ·H a molecule or ligand that has taken up a hydrogen.", "rates": {"about": "Rates are by transition-state theory, from each named method's energies on r²SCAN+rVV10's structures, with a value for each temperature. The spread is the range of the methods' logarithms. rev-vdW-DF2 and optB88-vdW are close kin, so their agreement shows little. Gases are ideal, with their translation, rigid rotation, symmetry number and spin. Calculated vibrations are r²SCAN+rVV10's harmonic ones, of the whole molecule and of the surface's light atoms that it engages. A small imaginary one counts as real, and any under 50 cm⁻¹ is raised to that. Estimated vibrations come from a rule of ours, which turns a gas's rigid motions into soft vibrations and is fitted to calculated ones, so their prefactors are only typical ones. On 919 calculated states, most of them outside that fit, it misses the free energy's thermal part by 12% on average (about 13-fold in a rate at 280 °C), and by far more with bulky ligands, so it's shifted to match a like calculated state where there is one. Every site is taken to cover 0.2 nm², to match the calculated one, to ignore its neighbours and to trap each molecule that strikes it while it's empty. Desorption follows from that by detailed balance. “At once” marks a constant over kT/h, about 10¹³ s⁻¹, where this theory fails and no spread is given. A reaction's rate is how fast an unreacted site is converted for good, if that were its only reaction. A product can fall back until its by-product leaves, or until a further step uses it up, which is assumed to take a second. Only the time that a site spends unreacted is counted, so a rate can exceed that step's. The rate includes the wait for a molecule, so it can't exceed the collisions, and methods that all reach that limit may still differ on the barrier. Tunnelling, other conformers and a weakly bound molecule's free gliding are left out, so the spread isn't the whole error. These are single steps on an ideal face, and not rates of growth.", "celsius": [150, 250, 350], "pressures_Pa": {"precursor": 10}}, "surfaces": {"NH-covered TiN": {"is": "TiN(111), with a full layer of NH in the places of the next N", "note": "The full, ordered layer is an idealised ending.", "work_function_eV": {"r²SCAN+rVV10": 2.49}}, "SiO₂": {"is": "amorphous SiO₂ with 4.1 OH per nm²", "note": "This is one patch of 1.5 nm² of one glass, whose sites differ from each other and from other patches'. It has strained small rings, and hollows about 5 Å deep.", "slab's_band_edges_from_the_vacuum_eV": {"r²SCAN+rVV10": {"highest_filled": -8.15, "lowest_empty": -1.93}, "HSE06-D3(BJ)": {"highest_filled": -9.09, "lowest_empty": -1.75}}}}, "precursor_on_the_clean_surfaces": {"NH-covered TiN": {"cell": "0.93 nm², 120 atoms before the gas, 3×3 k-points and 540 eV", "whole_molecule": {"held_by": "no bond or hydrogen bond, going by distances", "shortest_distances_Å": {"its H to the face's H": 2.04}, "bader_charge_of_the_bound_molecule_e": 0.0, "binding_energy_eV": {"r²SCAN+rVV10": -0.94, "rev-vdW-DF2": -0.79, "optB88-vdW": -1.11, "spread": "0.32 eV (34%)"}, "vibrations": "calculated", "desorption": {"log10_prefactor_per_second_at_250_C": 19.3, "log10_rate_constant_per_second": {"r²SCAN+rVV10": [9.3, 11.2, 12.5], "rev-vdW-DF2": [11.1, 12.7, "at once"], "optB88-vdW": [7.3, 9.6, 11.1], "spread": [3.8, 3.1, null]}}}, "fastest_reaction_by_r²SCAN+rVV10_at_250_C": {"equation": "N–H* + HfCp(NMe₂)₃ → N–Hf(C₅H₅)(NMe₂)₂* + HNMe₂", "doubts": ["Some of these results are doubtful; see the notes after them."], "sort": "exchange of its NMe₂ with the face's N–H", "lengths_at_its_top_Å": {"N–H, parting": 2.36, "H–N, forming": 1.04, "Hf–N, forming": 2.56}, "barrier_eV": {"r²SCAN+rVV10": 1.61, "rev-vdW-DF2": 1.7, "optB88-vdW": 1.69, "spread": "0.09 eV (6%)"}, "reaction_energy_with_the_by_product_in_the_gas_eV": {"r²SCAN+rVV10": -0.46, "rev-vdW-DF2": -0.26, "optB88-vdW": -0.48, "spread": "0.22 eV (48%)"}, "desorption_barrier_of_the_by_product_eV": "The products lie under 0.1 eV higher apart than where the path ended, which may be a strained state.", "vibrations": "calculated", "log10_prefactor_per_second_at_250_C": 9.9, "notes_on_the_results": {"doubts": ["A stretch of its way has no located saddle, and a higher one may lie there.", "One of its bonds parts where no saddle was located, so its saddle is that of another stage.", "On its path the molecule comes near its periodic image, so the values include that contact."]}}, "log10_rate_of_the_fastest_reaction_per_site_per_second": {"r²SCAN+rVV10": [-15.4, -13.5, -12.2], "rev-vdW-DF2": [-18.3, -15.9, -14.2], "optB88-vdW": [-14.3, -12.7, -11.5], "spread": [4.0, 3.2, 2.7]}, "other_reactions": [{"equation": "N–H* + HfCp(NMe₂)₃ → N–Hf(NMe₂)₃* + CpH", "doubts": ["Some of these results are doubtful; see the notes after them."], "r²SCAN+rVV10": {"reaction_energy_with_the_by_product_in_the_gas_eV": -0.03, "the_same_with_the_product_settled_to_a_lower_form_which_the_rates_do_not_use_eV": -0.61}, "notes_on_the_results": {"doubts": ["On its path the molecule comes near its periodic image, so the values include that contact."]}}]}, "SiO₂": {"cell": "1.45 nm², 101 atoms before the gas, 1×1 k-points and 540 eV", "doubts": ["Some of these results are doubtful; see the notes after them."], "whole_molecule": {"held_by": "1 hydrogen bond between its N and the face's H", "shortest_distances_Å": {"its N to the face's H": 1.6}, "its_most_stretched_bond": "Hf–N, by 5%", "bader_charge_of_the_bound_molecule_e": 0.15, "binding_energy_eV": {"r²SCAN+rVV10": -1.3, "rev-vdW-DF2": -1.15, "optB88-vdW": -1.51, "HSE06-D3(BJ)": -1.37, "ωB97M-V": -1.32, "spread": "0.36 eV (28%)"}, "vibrations": "calculated", "desorption": {"log10_prefactor_per_second_at_250_C": 20.6, "log10_rate_constant_per_second": {"r²SCAN+rVV10": [6.2, 9.0, 10.9], "rev-vdW-DF2": [8.0, 10.4, 12.0], "optB88-vdW": [3.7, 6.9, 9.1], "HSE06-D3(BJ)": [5.4, 8.3, 10.3], "ωB97M-V": [6.0, 8.8, 10.7], "spread": [4.3, 3.5, 2.9]}}}, "fastest_reaction_by_r²SCAN+rVV10_at_250_C": {"equation": "O–H* + HfCp(NMe₂)₃ → O–Hf(C₅H₅)(NMe₂)₂* + HNMe₂", "sort": "exchange of its NMe₂ with the face's O–H", "lengths_at_its_top_Å": {"O–H, parting": 1.85, "H–N, forming": 1.02, "Hf–O, forming": 2.92}, "barrier_eV": "Its top lies below the bound state that is given.", "reaction_energy_with_the_by_product_in_the_gas_eV": {"r²SCAN+rVV10": -1.74, "rev-vdW-DF2": -1.66, "optB88-vdW": -1.95, "HSE06-D3(BJ)": -1.9, "ωB97M-V": -1.85, "spread": "0.29 eV (17%)"}, "desorption_barrier_of_the_by_product_eV": {"r²SCAN+rVV10": 0.58, "rev-vdW-DF2": 0.46, "optB88-vdW": 0.57, "HSE06-D3(BJ)": 0.44, "ωB97M-V": 0.62, "spread": "0.18 eV (31%)"}, "vibrations": "calculated"}, "log10_rate_of_the_fastest_reaction_per_site_per_second": {"r²SCAN+rVV10": [4.1, 4.1, 4.0], "rev-vdW-DF2": [4.1, 4.1, 4.0], "optB88-vdW": [4.1, 4.1, 4.0], "HSE06-D3(BJ)": [4.1, 4.1, 4.0], "ωB97M-V": [4.1, 4.1, 4.0], "spread": [0.0, 0.0, 0.0]}, "other_reactions": [{"equation": "O–H* + HfCp(NMe₂)₃ → O–Hf(NMe₂)₃* + CpH", "doubts": ["Some of these results are doubtful; see the notes after them."], "r²SCAN+rVV10": {"reaction_energy_with_the_by_product_in_the_gas_eV": -0.67}, "notes_on_the_results": {"doubts": ["Another proposed path, which might be lower, came to nothing in DFT."]}}], "notes_on_the_results": {"doubts": ["One of its paths starts from a minimum at about -1.8 eV in r²SCAN+rVV10, which lies below the bound molecule but wasn't counted as whole. A molecule that settles there is held more firmly, and may face higher barriers, than is given."]}}}, "comparison": {"about": "These are calculated steps on ideal slabs, and no forecast of whether or where a film grows, even where the methods agree. A rule that we built on such steps called 22 of 50 published cases of selective deposition rightly (44%), where always saying “no selectivity” gets 25. What follows comes from the same states as the rates above. The precursor's uptake is how often an empty site gains it for at least a second. Where the bound molecule stays that long, every collision is assumed to count, less any that a calculated saddle before that state turns back. Otherwise it's the collisions times the chance of its likeliest reaction that leaves its central atom there. It has a range where a product can fall back or carry that atom off, or where the whole molecule, if it ignored its neighbours, would fill most sites but leaves within a second, as the further step that uses that state up takes a second or no time. Where r²SCAN+rVV10 has a by-product leave within that second, its calculated exit is the further step, and gives no range.", "log10_of_the_precursor's_uptake_on_NH-covered TiN_over_that_on_SiO₂": {"r²SCAN+rVV10": [-19.5, -17.6, -16.2], "rev-vdW-DF2": [-22.4, -19.9, -18.2], "optB88-vdW": [-18.5, -16.7, -15.5], "spread": [3.9, 3.2, 2.7]}, "at_250_C": "By r²SCAN+rVV10, on NH-covered TiN the precursor is taken up by reacting (N–H* + HfCp(NMe₂)₃ → N–Hf(C₅H₅)(NMe₂)₂* + HNMe₂), at under 10^-10 s⁻¹. On NH-covered TiN part of that reaction's way has no calculated top, so the rate may be too high. On SiO₂ the precursor is taken up by reacting (O–H* + HfCp(NMe₂)₃ → O–Hf(C₅H₅)(NMe₂)₂* + HNMe₂), at about 10^4 s⁻¹. Its calculated uptake is at least tenfold faster on SiO₂ by all 3 methods."}, "run_times": {"about": "Measured hours of all the calculations that this pair draws on, most of which other records share. A card is a GPU.", "programs": ["dft", "dft", "PET-MAD-S 1.6.0", "dft-python", "simple-dftd3 1.7"], "r²SCAN+rVV10": {"core_hours": 873.15, "card_hours": 0.39}, "rev-vdW-DF2": {"core_hours": 49.69}, "optB88-vdW": {"core_hours": 47.61}, "HSE06-D3(BJ)": {"core_hours": 2.48, "card_hours": 0.08}, "ωB97M-V": {"core_hours": 16.42, "card_hours": 0.17}, "searches, and other runs": {"core_hours": 255.08, "card_hours": 0.08}}}